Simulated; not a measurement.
{"formula": "Cu2CdSiTe2S2", "space_group": "C2", "property": "infrared spectrum", "method": {"name": "r²SCAN, from the harmonic vibrations at Γ and the Born charges", "program": "dft", "known_error": "In our tests of r²SCAN on 200 measured infrared and Raman lines of 41 crystals, half of the frequencies were within 1.6% and nine in ten within 7%, soft ones worst, but no intensity was compared with a measurement."}, "notes": ["By symmetry, the optical modes are 10A + 11B, seen in both Raman and infrared spectra.", "Only a few kinds of bond are examined in naming a mode's motion, so it may also stretch others.", "The lines are at their harmonic, transverse frequencies. Stability away from Γ wasn't calculated. Intensities are areas, averaged over directions and for a mole of the formula as it's written. A relative one has the largest as 100. Brackets give the direction of the field that is absorbed. Only the main shares of the kinetic energy are given.", "The values leave out spin–orbit coupling.", "The remaining notes are on the crystal's structure and ground state.", "r²SCAN puts Cu's and Ag's filled d levels too high, so such a compound's gap is typically 0.6 to 1.1 eV too narrow, and can close."], "caution": "Some of these results are doubtful; see the notes after them.", "values": {"infrared_active_lines": 21, "strongest_line_cm-1": 464, "its_intensity_km_per_mol": 554, "total_intensity_km_per_mol": 1950, "highest_polar_longitudinal_frequency_cm-1": 483, "lines": [{"frequency_cm-1": 53, "symmetry": "A (∥ b)", "relative_intensity": 0, "raman_active": true, "kinetic_energy": "Cd 36%, Te 33%, Cu 26%"}, {"frequency_cm-1": 54, "symmetry": "B (⊥ b)", "relative_intensity": 0, "raman_active": true, "kinetic_energy": "Cd 38%, Te 28%, Cu 27%"}, {"frequency_cm-1": 74, "symmetry": "A (∥ b)", "relative_intensity": 0, "raman_active": true, "kinetic_energy": "Cu 81%"}, {"frequency_cm-1": 77, "symmetry": "B (⊥ b)", "relative_intensity": 0, "raman_active": true, "kinetic_energy": "Cd 65%, Te 20%"}, {"frequency_cm-1": 98, "symmetry": "A (∥ b)", "relative_intensity": 0, "raman_active": true, "kinetic_energy": "Cu 63%, Te 29%"}, {"frequency_cm-1": 101, "symmetry": "B (⊥ b)", "relative_intensity": 1, "raman_active": true, "kinetic_energy": "Cu 63%, Te 16%"}, {"frequency_cm-1": 125, "symmetry": "B (⊥ b)", "relative_intensity": 5, "raman_active": true, "kinetic_energy": "Cu 76%, Te 19%"}, {"frequency_cm-1": 140, "symmetry": "A (∥ b)", "relative_intensity": 13, "raman_active": true, "kinetic_energy": "Te 35%, Cd 31%, Cu 31%"}, {"frequency_cm-1": 145, "symmetry": "B (⊥ b)", "relative_intensity": 19, "raman_active": true, "kinetic_energy": "Te 40%, Cd 34%, Cu 23%"}, {"frequency_cm-1": 150, "symmetry": "A (∥ b)", "relative_intensity": 3, "raman_active": true, "kinetic_energy": "Te 67%, Cu 27%"}, {"frequency_cm-1": 155, "symmetry": "B (⊥ b)", "relative_intensity": 0, "raman_active": true, "kinetic_energy": "Te 61%, Cu 30%"}, {"frequency_cm-1": 156, "symmetry": "A (∥ b)", "relative_intensity": 0, "raman_active": true, "kinetic_energy": "Te 61%, Cu 33%"}, {"frequency_cm-1": 197, "symmetry": "B (⊥ b)", "relative_intensity": 0, "raman_active": true, "kinetic_energy": "S 39%, Cu 23%, Si 19%", "motion": "stretches Cu–S"}, {"frequency_cm-1": 242, "symmetry": "A (∥ b)", "relative_intensity": 9, "raman_active": true, "kinetic_energy": "S 58%, Si 21%, Te 16%"}, {"frequency_cm-1": 250, "symmetry": "B (⊥ b)", "relative_intensity": 14, "raman_active": true, "kinetic_energy": "S 87%", "motion": "stretches Cu–S"}, {"frequency_cm-1": 263, "symmetry": "B (⊥ b)", "relative_intensity": 15, "raman_active": true, "kinetic_energy": "S 82%"}, {"frequency_cm-1": 267, "symmetry": "A (∥ b)", "relative_intensity": 2, "raman_active": true, "kinetic_energy": "S 90%", "motion": "stretches Cu–S"}, {"frequency_cm-1": 278, "symmetry": "A (∥ b)", "relative_intensity": 11, "raman_active": true, "kinetic_energy": "S 81%", "motion": "stretches Cu–S"}, {"frequency_cm-1": 360, "symmetry": "B (⊥ b)", "relative_intensity": 71, "raman_active": true, "kinetic_energy": "Si 86%"}, {"frequency_cm-1": 413, "symmetry": "A (∥ b)", "relative_intensity": 84, "raman_active": true, "kinetic_energy": "Si 56%, S 43%", "motion": "stretches Si–S"}, {"frequency_cm-1": 464, "symmetry": "B (⊥ b)", "relative_intensity": 100, "raman_active": true, "kinetic_energy": "Si 62%, S 38%", "motion": "stretches Si–S"}]}, "structure": {"cell": {"a": 12.281, "b": 5.805, "c": 5.792, "beta": 115.89}, "sites": [["Cu", "4c", 0.25, 0, 0.3014], ["Cd", "2a", 0, 0.4802, 0], ["Si", "2b", 0, 0.0436, 0.5], ["Te", "4c", 0.1387, 0.7884, 0.8628], ["S", "4c", 0.126, 0.2372, 0.4034]], "relaxed_in": "r²SCAN", "starting_structure": "a calculated one from the Open Quantum Materials Database"}, "ground_state": {"method": "r²SCAN", "program": "dft", "energy_above_hull_meV_per_atom": 58, "magnetic_order": "none"}, "notes_on_the_results": {"notes": ["The second strongest line, at 413 cm⁻¹, is 84% as strong as the strongest, so a small error could make them change places.", "The Born charges, as means over directions and each element's atoms, are 0.83 for Cu, 2.41 for Cd, 2.67 for Si, −1.27 for Te and −2.10 for S. A line's dipole needn't follow from the mean Born charges, since their principal values run from −1.89 to −0.70 for Te and from −3.05 to −1.30 for S."]}, "run_times": {"this_property": ["r²SCAN DFPT Γ-point phonons, permittivity and Born charges with their ground state (8 atoms, 135 k-points, 476-point k-mesh for the density and further k-points of its own for the field's response): 2.2 min on 16 vCPUs (AMD EPYC)."]}}